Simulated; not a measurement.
{"formula": "Hf2ZrAu4Sn4", "space_group": "I-42m", "property": "Mössbauer parameters", "of": {"nucleus": "197Au"}, "method": {"name": "r²SCAN", "program": "dft", "known_error": "Those of linear gold(I) were 11 to 38% too small, and those of square-planar gold(III) up to 1.9 mm/s off, most of all where the measured one is near zero."}, "notes": ["Spin–orbit coupling is left out, which can move the gradients at and beside Hf, Au and Sn. In our tests it moved some heavy elements' by next to nothing, and Bi's in Bi₂Se₃ by over half.", "The line was fitted to shifts from −1.47 to +2.45 mm/s, so one outside that range may be further off.", "The remaining notes are on the crystal's structure and ground state.", "In an intermetallic compound, boride, carbide or silicide of a transition metal, the gap in r²SCAN can be too wide as well as too narrow."], "structure": {"cell": {"a": 6.439, "c": 12.78}, "sites": [["Hf", "4d", 0, 0.5, 0.25], ["Zr", "2a", 0, 0, 0], ["Au", "8i", 0.2393, 0.2393, 0.129], ["Sn", "4c", 0, 0.5, 0], ["Sn", "4e", 0, 0, 0.2655]], "relaxed_in": "r²SCAN", "starting_structure": "a calculated one from the Open Quantum Materials Database"}, "values": {"sites": {"Au": {"isomer_shift_mm_per_s": null, "quadrupole_splitting_mm_per_s": 0.57, "Vzz_1e21_V_per_m2": 5.28, "asymmetry": 0.25, "Vzz_axis": "towards a neighbouring Sn"}}}, "ground_state": {"method": "r²SCAN", "program": "dft", "energy_above_hull_meV_per_atom": 2, "magnetic_order": "none"}, "notes_on_the_results": {"notes": ["The parameters are for atoms at rest. Velocities are for the γ ray of 77.3 keV. The splitting has the sign of eQVzz, for the ground level's tabulated quadrupole moment Q of +547 mb (Stone, IAEA, INDC(NDS)-0833, 2021).", "At Au the isomer shift comes out as +4.90 mm/s.", "By Löwdin's projections in the DFT code, Au's d orbitals hold 9.47 electrons, and dxy + dx²−y² − (dxz + dyz)/2 − dz² is −0.10, with z along the axis of Vzz. These counts move charge from anions to cations, so they compare only between sites with like neighbours, and to about 0.03 electron. A positive imbalance makes Vzz more positive, but uneven p orbitals, which aren't counted, often outweigh it.", "The isomer shift is against a source in Pt, from the density at the nucleus by a straight line that is fitted to the measured shifts of 12 sites. It misses those by nearly a fifth of their range, so the shift isn't given as a value."]}, "run_times": {"this_property": ["r²SCAN single point with electric field gradients (11 atoms, 147 k-points): 31 s on 4 vCPUs (Intel Xeon).", "r²SCAN single point (11 atoms, 147 k-points): 25 s on 4 vCPUs (AMD EPYC).", "Together these used 3.7 vCPU-minutes."]}}